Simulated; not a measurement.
{"formula": "Ca2AgF6", "space_group": "P4_2/mnm", "property": "electric field gradients and quadrupole couplings", "method": {"name": "r²SCAN", "program": "dft", "known_error": "In our tests on 74 crystals, none a known magnet or with a U, 83 quadrupole couplings lay typically 10% from the measured ones, but small ones can be far off, and in four salts with nearly degenerate d orbitals Fe's Mössbauer splittings were mostly 1.6 to 3 times too large."}, "notes": ["The gradients are for atoms at rest. Vzz is the tensor's principal value of largest size. A coupling is the size of eQVzz/h, for the isotope's tabulated quadrupole moment Q (Stone, IAEA, INDC(NDS)-0833, 2021). A site's number counts its element's sites in the structure's order.", "The gradients are those of the magnetic state, whose order, uneven filling of the orbitals or slight distortion can give a site a gradient or an asymmetry that the structure's symmetry forbids. Where it makes a site's atoms differ, the largest is given. An NQR line leaves out the hyperfine field of that order, which would split it.", "The remaining notes are on the crystal's structure and ground state.", "r²SCAN can choose the wrong magnetic order, or give one to a crystal that really has none."], "caution": "The crystal's structure or ground state is in some doubt; see the notes after the results.", "values": {"sites": {"Ag": {"Vzz_1e21_V_per_m2": 26.0, "asymmetry": 0.26}, "Ca": {"Vzz_1e21_V_per_m2": 3.21, "asymmetry": 0.58, "Vzz_axis": "at right angles to c", "isotope": "43Ca", "quadrupole_coupling_size_MHz": 3.17, "highest_NQR_line_MHz": 0.655}, "F1": {"Vzz_1e21_V_per_m2": 11.1, "asymmetry": 0.26}, "F2": {"Vzz_1e21_V_per_m2": 4.3, "asymmetry": 0.49}}}, "structure": {"cell": {"a": 5.044, "c": 10.899}, "sites": [["Ag", "2a", 0, 0, 0], ["Ca", "4e", 0, 0, 0.3328], ["F", "4f", 0.2944, 0.2944, 0], ["F", "8j", 0.3087, 0.3087, 0.3303]], "relaxed_in": "r²SCAN", "starting_structure": "a calculated one from the Alexandria database"}, "ground_state": {"method": "r²SCAN", "program": "dft", "energy_above_hull_meV_per_atom": 102, "magnetic_order": "antiferromagnetic"}, "notes_on_the_results": {"notes": ["The remaining notes are on the crystal's structure and ground state.", "Without a U, the gap in r²SCAN of a compound with moments on an open d shell can be several times too narrow."]}, "run_times": {"this_property": ["r²SCAN single point with electric field gradients (36 atoms, 72 k-points, spin-polarised): 76 s on 16 vCPUs (AMD EPYC)."]}}